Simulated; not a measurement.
{"formula": "Y2MnIr4Ge3", "space_group": "P-4m2", "property": "electric field gradients and quadrupole couplings", "method": {"name": "r²SCAN", "program": "dft", "known_error": "These runs use the DFT code's usual PAW data, as the ground state did."}, "notes": ["The gradients are for atoms at rest. Vzz is the tensor's principal value of largest size. A coupling is the size of eQVzz/h, for the isotope's tabulated quadrupole moment Q (Stone, IAEA, INDC(NDS)-0833, 2021). A site's number counts its element's sites in the structure's order.", "Spin–orbit coupling is left out, which can move the gradients at and beside Ir. In our tests it moved some heavy elements' by next to nothing, and Bi's in Bi₂Se₃ by over half.", "The gradients are those of the magnetic state, whose order, uneven filling of the orbitals or slight distortion can give a site a gradient or an asymmetry that the structure's symmetry forbids. Where it makes a site's atoms differ, the largest is given. An NQR line leaves out the hyperfine field of that order, which would split it.", "The remaining notes are on the crystal's structure and ground state.", "r²SCAN can give a metal moments that are too large, or that the real one lacks, and can choose the wrong order."], "caution": "Some of these results are doubtful; see the notes after them.", "values": {"sites": {"Y": {"Vzz_1e21_V_per_m2": 2.32, "asymmetry": 0.39}, "Mn": {"Vzz_1e21_V_per_m2": 0.74, "asymmetry": 0.0, "isotope": "55Mn", "quadrupole_coupling_size_MHz": 5.89, "highest_NQR_line_MHz": 1.77}, "Ir1": {"Vzz_1e21_V_per_m2": 11.6, "asymmetry": 0.0, "Vzz_axis": "along c", "isotope": "191Ir", "quadrupole_coupling_size_MHz": 230, "highest_NQR_line_MHz": 115}, "Ir2": {"Vzz_1e21_V_per_m2": 8.7, "asymmetry": 0.0, "Vzz_axis": "along c", "isotope": "191Ir", "quadrupole_coupling_size_MHz": 172, "highest_NQR_line_MHz": 85.8}, "Ir3": {"Vzz_1e21_V_per_m2": 18.0, "asymmetry": 0.35, "Vzz_axis": "at right angles to c", "isotope": "191Ir", "quadrupole_coupling_size_MHz": 354, "highest_NQR_line_MHz": 181}, "Ge1": {"Vzz_1e21_V_per_m2": -1.4, "asymmetry": 0.0, "isotope": "73Ge", "quadrupole_coupling_size_MHz": 6.62, "highest_NQR_line_MHz": 1.1}, "Ge2": {"Vzz_1e21_V_per_m2": -5.97, "asymmetry": 0.01, "isotope": "73Ge", "quadrupole_coupling_size_MHz": 28.3, "highest_NQR_line_MHz": 4.71}}}, "structure": {"cell": {"a": 4.133, "c": 10.348}, "sites": [["Y", "2g", 0, 0.5, 0.2557], ["Mn", "1a", 0, 0, 0], ["Ir", "1c", 0.5, 0.5, 0.5], ["Ir", "1d", 0, 0, 0.5], ["Ir", "2g", 0, 0.5, 0.865], ["Ge", "1b", 0.5, 0.5, 0], ["Ge", "2g", 0, 0.5, 0.6316]], "relaxed_in": "r²SCAN", "starting_structure": "a calculated one from the Alexandria database"}, "ground_state": {"method": "r²SCAN", "program": "dft", "energy_above_hull_meV_per_atom": 39, "magnetic_order": "antiferromagnetic"}, "notes_on_the_results": {"notes": ["By Löwdin's projections in the DFT code, Ir1's d orbitals hold 8.11 electrons, and dxy + dx²−y² − (dxz + dyz)/2 − dz² is −0.16, with z along the axis of Vzz; Ir2's d orbitals hold 8.10 electrons, and dxy + dx²−y² − (dxz + dyz)/2 − dz² is −0.15, with z along the axis of Vzz; Ir3's d orbitals hold 8.21 electrons, and dxy + dx²−y² − (dxz + dyz)/2 − dz² is −0.07, with z along the axis of Vzz. These counts move charge from anions to cations, so they compare only between sites with like neighbours, and to about 0.03 electron. A positive imbalance makes Vzz more positive, but uneven p orbitals, which aren't counted, often outweigh it.", "The gradient at Ir1, Ir2 and Ir3 is less sure than the known error says.", "At Y, Mn, Ge1 and Ge2, a coarser mesh of k-points may change the gradient by up to a quarter, or by 0.04 × 10²¹ V/m² where it is small."]}, "run_times": {"this_property": ["r²SCAN single point with electric field gradients (20 atoms, 512 k-points, spin-polarised): 2.1 min on 16 vCPUs (Intel Xeon).", "r²SCAN single point with electric field gradients on a coarser k-mesh as a check (20 atoms, 243 k-points, spin-polarised): 3.5 min on 4 vCPUs (Intel Xeon).", "r²SCAN single point (20 atoms, 243 k-points, spin-polarised): 87 s on 16 vCPUs (Intel Xeon).", "Together these used 71 vCPU-minutes."]}}